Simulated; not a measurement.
{"formula": "Gd2Re3B6", "space_group": "C2/c", "property": "surface energy and work function", "of": {"face": "(0 0 1)", "terminations": ["Gd, with B at 0.34 Å beneath it as cut", "Re, with Gd at 0.55 Å beneath it as cut"]}, "method": {"name": "r²SCAN on a slab", "program": "dft", "known_error": "In our r²SCAN tests on four faces of Fe and Ni, work functions were 0.25 to 1.0 eV too low, and Fe's mean surface energy matched measurement; other magnets' are untested."}, "notes": ["The slab was started in the crystal's magnetic order, and no other was tried at the face.", "The surface stress is rough: in our test on one face of a metal, it went from 0.8 to 1.9 N/m with the mesh and the thickness.", "The moments are sizes, for each element's outermost atoms, however deep those lie. Each is within a sphere whose radius is about 0.4 of its atom's shortest bond, so a change in that bond at the face changes the value by that alone.", "The cut breaks 22.6 Gd–B (2.69 to 2.76 Å), 17.0 Gd–Re (3.15 to 3.39 Å), 17.0 Re–B (2.24 to 2.35 Å), 5.7 Gd–Gd (3.32 to 3.82 Å) and 5.7 Re–Re (2.76 to 2.98 Å) bonds per nm², for the two new faces together.", "The slab's two sides differ, so its energy and stress are their means, and any pair of numbers is in the order of the terminations.", "The slab is bare and stoichiometric. A learned potential (PET-OMat, with Tb for Gd) chose its cut and starting positions, from which r²SCAN relaxed it, with its middle held. A reconstruction may have been missed, and no other thickness was tried.", "The values leave out spin–orbit coupling.", "The remaining notes are on the crystal's structure and ground state.", "r²SCAN can choose the wrong magnetic order in a metal."], "caution": "The crystal's structure or ground state is in some doubt; see the notes after the results.", "values": {"mean_surface_energy_J_per_m2": 2.71, "work_function_eV": [2.74, 3.74], "mean_tensile_surface_stress_averaged_over_directions_N_per_m": 1.7, "outer_atoms_move_out_from_slab_middle_A": [{"Gd": 0.0}, {"Re": -0.3}], "moment_within_spheres_of_topmost_atoms_μB": [{"Gd": 7.01}, {"Gd": 7.1}], "their_moment_within_spheres_in_the_crystal_μB": [{"Gd": 6.98}, {"Gd": 6.98}]}, "structure": {"cell": {"a": 6.779, "b": 10.438, "c": 7.507, "beta": 91.06}, "sites": [["Gd", "8f", 0.229, 0.1728, 0.1761], ["Re", "4e", 0, 0.9131, 0.25], ["Re", "8f", 0.1014, 0.4086, 0.4114], ["B", "8f", 0.1039, 0.0462, 0.4655], ["B", "8f", 0.1271, 0.2138, 0.5207], ["B", "8f", 0.1995, 0.4517, 0.1307]], "relaxed_in": "r²SCAN", "starting_structure": "a calculated one from the Open Quantum Materials Database", "slab": {"atoms": 44, "thickness_A": 15.0, "surface_cell": {"a": 6.22, "b": 6.22, "gamma": 114.0}}}, "ground_state": {"method": "r²SCAN", "program": "dft", "energy_above_hull_meV_per_atom": 0, "magnetic_order": "ferromagnetic", "kind_of_order_is_decided_in_this_method": false}, "notes_on_the_results": {"notes": ["Another cut of this face gives 2.68 J/m², as the mean of its two sides.", "Another cut of this face gives 2.65 J/m².", "The remaining notes are on the crystal's structure and ground state.", "The magnetic order is undecided, since the lowest states are too close to rank with confidence."]}, "run_times": {"this_property": ["The learned potential PET-OMat, first guess at the structure, which DFT may not use (22 atoms): 8 s on 4 vCPUs (Intel Xeon).", "The learned potential PET-OMat, screening and relaxations of candidate slabs, 4 runs: from 72 s (at most 155 atoms, 2 faces) to 3.4 min (at most 96 atoms, 13 faces) on 16 vCPUs, summing to 8.0 min.", "r²SCAN relaxation in a fixed cell, 5 runs (spin-polarised, cell with vacuum): from 4.3 min (44 atoms, 30 k-points, 7 steps) to 12 min (88 atoms, 24 k-points, 6 steps) on 16 vCPUs, summing to 37 min.", "r²SCAN single point, 10 runs (spin-polarised): from 84 s (44 atoms, 72 k-points, cell with vacuum) to 15 min (88 atoms, 45 k-points, cell with vacuum) on 16 vCPUs, summing to 70 min.", "Together these used 31 vCPU-hours.", "These runs were for 5 cuts of its faces together."]}}